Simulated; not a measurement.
{"series": "A molecule parts over two of the surface's atoms (the etchant: HF; the surface: GaN(0001), with three Cl for every four top Ga atoms; the site: 1; the cation's halogens: Cl₂; the atoms to which its halves are drawn: Ga and N)", "what_changes": "the proton's relay", "about": "These values are gathered from the members' own records, and the series may have further members that aren't given here. A pair of members is compared in the methods that have both. The methods disagree on it if two put it in opposite orders, each by more than any stated margin, and it's otherwise too close to tell if one is within that margin. Signs are counted likewise. A percentage is null where the mean size is within the margin. Agreement between methods doesn't show that they're right.", "quantities": [{"quantity": "the adsorption energy, in eV", "methods_and_checks": ["Plane-wave PAW DFT on slabs in the DFT code, with no zero-point terms. A learned potential proposed the structures, r²SCAN+rVV10 converged them, and any other method is a single point on those. This sort of step hasn't been checked against measurements. Where 17 saddles from the same search were set against experiments, mostly for small molecules on silicon and metals, r²SCAN+rVV10's energy from the gas was off by 0.38 eV on average (70% of their mean size), and too low in 16. RPBE has no dispersion term, so can put a state that dispersion binds, as it does a large adsorbed molecule, far too high. The methods' agreement is therefore also counted without it."], "members": [{"member": "HF", "note": "Its own record lists a doubt. Its path starts after some of the surface's atoms have changed their bonds, whose barrier wasn't calculated. In its path's product the new halogen also bridges to a second cation, Ga95.", "HSE06-D3(BJ)": -0.89, "rev-vdW-DF2": -0.72, "RPBE": 0.29, "ωB97M-V": -0.97}, {"member": "H₂O", "note": "Its own record lists a doubt. Its path starts after some of the surface's atoms have changed their bonds, whose barrier wasn't calculated. In its path's product the new halogen lies nearer to a second cation, Ga89.", "r²SCAN+rVV10": -1.72, "HSE06-D3(BJ)": -1.51, "rev-vdW-DF2": -1.25, "RPBE": -0.09, "ωB97M-V": -1.56}, {"member": "none", "note": "Its own record lists a doubt. Its path starts after some of the surface's atoms have changed their bonds, whose barrier wasn't calculated.", "r²SCAN+rVV10": -0.52, "HSE06-D3(BJ)": -0.39, "rev-vdW-DF2": -0.28, "RPBE": 0.24, "ωB97M-V": -0.43}]}, {"quantity": "the reaction energy, in eV", "methods_and_checks": ["Plane-wave PAW DFT on slabs in the DFT code, with no zero-point terms. A learned potential proposed the structures, r²SCAN+rVV10 converged them, and any other method is a single point on those. This sort of step hasn't been checked against measurements. Where 17 saddles from the same search were set against experiments, mostly for small molecules on silicon and metals, r²SCAN+rVV10's energy from the gas was off by 0.38 eV on average (70% of their mean size), and too low in 16. RPBE has no dispersion term, so can put a state that dispersion binds, as it does a large adsorbed molecule, far too high. The methods' agreement is therefore also counted without it. A relay comes back unchanged, so it can't change this energy. Any differences here only show which forms of the surface and the product each case's search found."], "members": [{"member": "HF", "note": "Its own record lists a doubt. Its path starts after some of the surface's atoms have changed their bonds, whose barrier wasn't calculated. It's to the lowest product found, which is at another bond or site than the path. The lowest product also has Ga90–Cl110, Ga93–Cl112 and Ga96–Cl112 formed, and Ga92–Cl109 parted, which its energy includes.", "r²SCAN+rVV10": 0.31, "HSE06-D3(BJ)": 0.57, "rev-vdW-DF2": 0.58, "ωB97M-V": 0.45}, {"member": "H₂O", "note": "Other bonds changed too, so its value isn't this step's. Its path starts after some of the surface's atoms have changed their bonds, whose barrier wasn't calculated. In its path's product the new halogen lies nearer to a second cation, Ga89."}, {"member": "none", "note": "Its own record lists a doubt. Its path starts after some of the surface's atoms have changed their bonds, whose barrier wasn't calculated. It's to the lowest product found, which is at another bond or site than the path. The lowest product also has Ga90–Cl110, Ga93–Cl112 and Ga96–Cl112 formed, and N84–Ga85 and Ga92–Cl109 parted, which its energy includes.", "r²SCAN+rVV10": 0.31, "HSE06-D3(BJ)": 0.57, "rev-vdW-DF2": 0.58, "ωB97M-V": 0.45}]}]}